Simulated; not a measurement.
{"step": "Si–O + H₂ → Si–H + H–O", "site": "one of the stack's own Si–O bonds", "place": "0.7 Å into the amorphous SiO₂ from interface 1, 4H-SiC(11-20) under nitrided SiO₂", "stack": "nitrided SiO₂ on 4H-SiC(11-20)", "series": ["the reactions of one bond (at Si174–O246, one of the stack's own Si–O bonds) in a stack of nitrided SiO₂ on 4H-SiC(11-20), by the reagent", "the step X–Y + H₂ → X–H + H–Y (X and Y are the bond's own atoms), at the bonds of one interface in a stack of nitrided SiO₂ on 4H-SiC(11-20), at interface 1, 4H-SiC(11-20) under nitrided SiO₂"], "model": "The clean cell has 251 atoms and is 10.7 × 10.1 Å in the plane. It repeats 15 Å of 4H-SiC and 12 Å of amorphous SiO₂, with no vacuum. In the plane the 4H-SiC has r²SCAN's lattice constant (a = 3.078 Å). The film is one small, fully bonded network of about 2.3 g/cm³, which stands in for the glass. Each face has seven Si–O and one C–Si bonds to the film, with six threefold N atoms in place of C. The cell is one of 48 networks that were annealed by switching bonds under a model of springs, with four H atoms on chosen sorts of site. The learned potential PET-MAD relaxed the lowest, and r²SCAN chose among eight for a low energy, a clean gap, a small field in the channel and a usual density. The cell was aged until 47 anneals and pushes with PET-MAD proposed nothing that r²SCAN put 0.01 eV lower. r²SCAN then relaxed its atoms and its period. A real interface has many local structures, and this is only one.", "method": "Plane-wave PAW DFT in our DFT code, with waves that fade out about a cutoff of 510 eV and end at 561, the one k-point (¼, ¼, ¼) and 0.01 eV of Gaussian smearing. A model of springs sketched routes for this step, with its possible partners and the sides from which they meet. PET-MAD and another learned potential followed those, and proposed 2 routes. The meta-GGA r²SCAN took a single point at each one's top, and relaxed the ends of each, with all atoms free in a fixed lattice. It ran a climbing-image nudged elastic band of five inner images on 1 of them. The screened hybrid HSE06 then relaxed that route's ends and band again. The values in the double range-separated hybrid HISS are single points on HSE06's structures. The values in r²SCAN+rVV10 and the GGA RPBE are single points on r²SCAN's structures. The periodic images of each stage's fitted dipole are removed by this study's own model of layered dielectrics. Every functional's start, top and end were solved with a search for lower electronic states. This is one step at one site of one model, and another mechanism can be lower. The energies have no vibrations, tunnelling or temperature.", "known_errors": "Against 10 measured activation energies of H₂'s reaction with dangling bonds and of the H's loss, with zero-point terms, HSE06 was 0.35 eV off on average (16% of their size). That missed our marks, but beat predicting no change between like cases. The others' mean misses were: HISS 0.36 eV (17%), r²SCAN 0.39 eV (18%). At the Si and Ge of a channel, its barriers counted from H₂ in the gas were on average 0.33 eV too low (21%), and its energies to free an H atom 0.48 eV too high (18%). Some of the measured barriers count from H₂ dissolved in the oxide, which could move that first error by 0.1 eV (6%) either way. Those are all in Si, SiGe, SiC or SiO₂, and no other material's, passivant's or step's energy was checked. In 162 cases drawn at random, a wider search from another seed found a top over 0.1 eV lower in r²SCAN for 11, by up to 1.05 eV (65% of its barrier). In 124 cases, VASP's r²SCAN barrier on the same structures differed by 0.01 eV on average (0.9%).", "conventions": "The reaction energy is the end's less the start's. Each is this route's own local minimum, with the reactants or the products side by side, and their lowest form can lie well under it. Atoms keep their numbers in the clean stack, but for added ones and the site's own H, which follow those, and z runs across the layers. Each near atom is given in one periodic image, so a bond may cross the cell's edge. An IAO charge is an atom's charge in our DFT code's intrinsic atomic orbitals.", "bonds_in_HSE06": {"broken": ["Si174–O246", "H252–H253"], "formed": ["Si174–H252", "O246–H253"]}, "barrier_eV": {"HSE06": 2.41, "HISS": 2.62, "r²SCAN": 2.46, "r²SCAN+rVV10": 2.45, "RPBE": 2.29}, "reverse_barrier_eV": {"HSE06": 0.6, "HISS": 0.73, "r²SCAN": 0.56, "r²SCAN+rVV10": 0.56, "RPBE": 0.48}, "reaction_energy_eV": {"HSE06": 1.81, "HISS": 1.88, "r²SCAN": 1.89, "r²SCAN+rVV10": 1.89, "RPBE": 1.81}, "eV over the neutral site alone and H₂ in the gas": {"start": {"HSE06": 0.3, "HISS": 0.26, "r²SCAN": 0.21, "r²SCAN+rVV10": 0.1, "RPBE": 0.56}, "top": {"HSE06": 2.71, "HISS": 2.87, "r²SCAN": 2.67, "r²SCAN+rVV10": 2.55, "RPBE": 2.85}, "end": {"HSE06": 2.11, "HISS": 2.14, "r²SCAN": 2.11, "r²SCAN+rVV10": 1.99, "RPBE": 2.37}}, "agreement_of_the_functionals": {"spread_of_the_barrier": "0.33 eV, or 14% of HSE06's barrier", "all_give_the_reaction_energy_one_sign": true}, "paths": {"HSE06": {"distance_along_it_angstrom": [0.0, 1.04, 1.97, 3.09, 4.51, 5.66, 6.47], "uncorrected_energy_eV": [0.0, 0.0, 0.03, 0.12, 2.41, 1.9, 1.81], "lengths_angstrom": {"Si174–O246": [1.65, 1.65, 1.65, 1.65, 1.88, 2.56, 2.77], "Si174–H252": [2.94, 2.87, 2.8, 2.7, 1.65, 1.46, 1.45], "O246–H253": [2.44, 2.77, 2.78, 2.07, 1.09, 0.96, 0.96], "H252–H253": [0.74, 0.74, 0.74, 0.74, 1.15, 1.78, 2.02]}}, "r²SCAN": {"distance_along_it_angstrom": [0.0, 1.0, 1.95, 2.76, 3.85, 4.92, 6.63], "uncorrected_energy_eV": [0.0, 0.01, 0.04, 0.01, 0.4, 2.46, 1.9], "lengths_angstrom": {"Si174–O246": [1.65, 1.65, 1.65, 1.66, 1.66, 1.9, 2.78], "Si174–H252": [2.95, 2.91, 2.79, 2.95, 2.44, 1.65, 1.45], "O246–H253": [2.45, 2.65, 2.81, 2.36, 1.87, 1.09, 0.96], "H252–H253": [0.74, 0.74, 0.74, 0.74, 0.74, 1.16, 1.98]}}}, "hydrogen's_vibrations_in_r²SCAN": {"moving_atoms_with_all_others_held": ["H252", "H253"], "harmonic_modes_per_cm": {"start": [254, 305, 361, 521, 603, 4453], "top": ["883i", 713, 1115, 1234, 1705, 2140], "end": [448, 716, 829, 1113, 2342, 3716], "H₂ in the gas": [4437]}, "zero_point_energy_to_add_eV": {"barrier": {"H": 0.025, "D": 0.018}, "top_over_H₂_in_the_gas": {"H": 0.15, "D": 0.11}, "reverse_barrier": {"H": -0.14, "D": -0.099}, "reaction_energy": {"H": 0.165, "D": 0.117}}}, "rates": {"about": "Estimates as (kT/h) exp(−barrier/kT), with any zero-point term above, and with no entropy or tunnelling. They are for atoms that already lie as at that end, so the supply of a reactant isn't in them. A barrier under 0.15 eV has none, nor has a path with no top between its ends, or an end that is held or that lies over a dip. The isotope ratio is from the harmonic partition functions of the modes above. An error of 0.1 eV is a factor of 18 at 125 °C, and of 6 at 400 °C.", "forward at 125 °C": {"log10_per_second": {"HSE06": -17.9, "HISS": -20.6, "r²SCAN": -18.5, "r²SCAN+rVV10": -18.4, "RPBE": -16.4}, "spread_in_decades": 4.2, "rate_over_that_with_D_for_every_moving_H": 1.6}, "forward at 400 °C": {"log10_per_second": {"HSE06": -5.1, "HISS": -6.7, "r²SCAN": -5.5, "r²SCAN+rVV10": -5.4, "RPBE": -4.2}, "spread_in_decades": 2.5, "rate_over_that_with_D_for_every_moving_H": 1.8}, "reverse at 125 °C": {"log10_per_second": {"HSE06": 7.1, "HISS": 5.5, "r²SCAN": 7.6, "r²SCAN+rVV10": 7.6, "RPBE": 8.6}, "spread_in_decades": 3.1, "rate_over_that_with_D_for_every_moving_H": 4.0}, "reverse at 400 °C": {"log10_per_second": {"HSE06": 9.7, "HISS": 8.7, "r²SCAN": 10.0, "r²SCAN+rVV10": 10.0, "RPBE": 10.6}, "spread_in_decades": 1.9, "rate_over_that_with_D_for_every_moving_H": 2.5}}, "electrons_in_HSE06": {"gap of 4H-SiC, eV": 3.13, "start": {"iao_charges": {"H252": 0.01, "H253": -0.01, "Si174": 1.66, "O246": -0.9}}, "top": {"iao_charges": {"H252": -0.24, "H253": 0.34, "Si174": 1.49, "O246": -0.81}}, "end": {"iao_charges": {"H252": -0.17, "H253": 0.39, "Si174": 1.36, "O246": -0.8}}}, "ends_in_HSE06": {"start": [{"atom": "H252", "bonds_angstrom": {"H253": 0.74}}, {"atom": "H253", "bonds_angstrom": {"H252": 0.74}}, {"atom": "Si174", "bonds_angstrom": {"O194": 1.618, "O214": 1.646, "O246": 1.651, "C158": 1.878}, "bond_angles_degrees": [103.8, 107.2, 107.9, 108.1, 114.3, 115.7]}, {"atom": "O246", "bonds_angstrom": {"Si159": 1.641, "Si174": 1.651}, "bond_angles_degrees": [126.8]}], "end": [{"atom": "H252", "bonds_angstrom": {"Si174": 1.451}}, {"atom": "H253", "bonds_angstrom": {"O246": 0.957}}, {"atom": "Si174", "bonds_angstrom": {"H252": 1.451, "O194": 1.63, "O214": 1.664, "C158": 1.93}, "bond_angles_degrees": [94.4, 109.2, 109.7, 109.7, 114.2, 119.0]}, {"atom": "O246", "bonds_angstrom": {"H253": 0.957, "Si159": 1.621}, "bond_angles_degrees": [120.1]}]}, "near_atoms_in_HSE06_angstrom": {"start": {"H253": [1.5, 0.15, 0.31], "O246": [-0.69, -0.25, -0.7], "H252": [1.63, -0.22, 0.94], "Si174": [-0.34, -1.86, -0.51], "Si159": [-1.38, 0.46, -2.0], "O230": [0.8, 2.58, -0.32], "O194": [-0.75, -2.26, 1.0], "O234": [-0.23, 1.84, 2.16], "O214": [1.25, -2.23, -0.73], "Si186": [0.89, 2.66, 1.32], "N146": [2.36, -0.25, -2.19], "O241": [0.8, -1.3, 2.94], "N160": [-1.3, 2.22, -2.07], "C158": [-1.32, -2.69, -1.88], "O224": [-2.55, 2.01, 1.19], "C140": [-0.42, -0.18, -3.47], "Si147": [0.29, 2.98, -1.85], "Si185": [-0.43, -2.3, 2.58], "O247": [2.31, 2.16, 1.91], "Si145": [2.22, -1.99, -2.03], "Si167": [-1.78, 1.97, 2.61], "N152": [-2.99, -0.21, -2.16], "Si139": [-0.47, -2.07, -3.47], "Si151": [-3.08, -1.97, -1.96], "O205": [3.78, 0.04, 2.07], "Si165": [3.1, 1.21, 2.95], "O222": [4.51, -0.01, -0.5], "Si157": [-1.33, -4.59, -1.89]}, "top, those over 0.1 Å from the start": {"H253": [0.0, 0.0, 0.0], "O246": [-0.87, -0.13, -0.64], "H252": [0.72, -0.73, 0.52], "Si174": [-0.15, -1.84, -0.33], "Si159": [-1.44, 0.54, -2.06], "O194": [-0.8, -2.46, 1.03], "O214": [1.34, -2.44, -0.77], "C158": [-1.26, -2.61, -1.81], "Si185": [-0.47, -2.4, 2.62], "O247": [2.28, 2.06, 1.85]}, "end, those over 0.1 Å from the start": {"H253": [-0.84, 0.75, 0.18], "O246": [-1.44, 0.26, -0.37], "H252": [0.4, -0.74, -0.37], "Si174": [-0.04, -2.12, -0.43], "Si159": [-1.55, 0.6, -1.96], "O194": [-0.62, -2.57, 1.02], "O234": [-0.28, 1.78, 2.08], "O214": [1.48, -2.72, -0.77], "N160": [-1.35, 2.34, -2.13], "O224": [-2.61, 2.09, 1.26], "C140": [-0.46, -0.14, -3.35], "Si185": [-0.39, -2.41, 2.61], "O247": [2.27, 2.09, 1.85], "Si145": [2.29, -2.08, -2.04]}}, "run_times": ["r²SCAN relaxation in our DFT code (251 atoms): 35 s on 16 vCPUs (AMD EPYC).", "r²SCAN single point with a search for lower states in our DFT code (251 atoms): 76 s on 16 vCPUs (AMD EPYC).", "sketches of the reaction's routes from a model of springs: 3 s on 2 vCPUs (AMD EPYC).", "searches for saddles and their ends with a learned potential, and not DFT (253 atoms): 11 s on one shared H100.", "r²SCAN single point in our DFT code, 2 runs (253 atoms): 38 to 76 s each on 16 vCPUs (Intel Xeon).", "r²SCAN relaxation of a reaction's end in our DFT code, 4 runs (253 atoms): 44 to 108 s each on 16 vCPUs (AMD EPYC, AMD EPYC 9755, Intel Xeon).", "search of the reaction's routes with the learned potential PET-MAD (253 atoms): 665 s on 16 vCPUs (Intel Xeon).", "r²SCAN elastic band in our DFT code (253 atoms): 60 s on one H100.", "r²SCAN single point with a search for lower states in our DFT code, 3 runs (253 atoms): 10 to 12 s each on one H100.", "HSE06 relaxation in our DFT code (251 atoms): 246 s on 16 vCPUs (AMD EPYC).", "HSE06 single point with a search for lower states in our DFT code (251 atoms): 25 s on one H200.", "HSE06 relaxation of a reaction's end in our DFT code, 2 runs (253 atoms): 14 to 18 s each on one H100.", "HSE06 elastic band in our DFT code (253 atoms): 106 s on one H100.", "HSE06 single point with a search for lower states in our DFT code, 3 runs (253 atoms): 26 to 32 s each on one H100.", "HISS single point with a search for lower states in our DFT code, 3 runs (253 atoms): 41 s each on one H100.", "HISS single point with a search for lower states in our DFT code (251 atoms): 45 s on one H200.", "RPBE single point with a search for lower states in our DFT code, 3 runs (253 atoms): 9 to 15 s each on one H100.", "RPBE single point with a search for lower states in our DFT code (251 atoms): 72 s on 16 vCPUs (AMD EPYC).", "r²SCAN+rVV10 single point with a search for lower states in our DFT code, 3 runs (253 atoms): 12 to 15 s each on one H100.", "r²SCAN+rVV10 single point with a search for lower states in our DFT code (251 atoms): 129 s on 16 vCPUs (AMD EPYC).", "r²SCAN displacements of hydrogen in our DFT code, 3 runs (253 atoms): 369 to 613 s each on 16 vCPUs (Intel Xeon)."]}